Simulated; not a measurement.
{"formula": "C12H8Br2N2O2Os", "space_group": "Pc", "property": "band gap", "method": {"name": "HSE06, without phonons or spin–orbit coupling, but for the values that name the coupling", "program": "dft", "known_error": ""}, "notes": ["If this gap lies between the filled and the empty d levels of Os, excitations within that shell can absorb light far below it.", "The change that spin–orbit coupling makes to the gap is from HSE06 made self-consistent with it.", "Coordinates of k are in the reciprocal axes of the conventional cell."], "values": {"band_gap_eV": 2.84, "gap_type": "indirect", "valence_top_at": "Γ", "conduction_bottom_at": "zone-boundary point k = (0.5, 0.5, 0)", "least_direct_gap_eV": 2.94, "least_direct_gap_at": "zone-boundary point k = (0.5, 0.5, 0)", "band_gap_with_spin_orbit_eV": 2.74, "least_direct_gap_with_spin_orbit_eV": 2.81}, "structure": {"cell": {"a": 8.197, "b": 6.894, "c": 13.334, "beta": 114}, "sites": [["N", "2a", 0, 0.0614, 0], ["N", "2a", 0.0081, 0.393, 0.9028], ["H", "2a", 0.1368, 0.1661, 0.6007], ["H", "2a", 0.1561, 0.3885, 0.3731], ["H", "2a", 0.5529, 0.1111, 0.8753], ["H", "2a", 0.5591, 0.3701, 0.8044], ["H", "2a", 0.5657, 0.1946, 0.472], ["H", "2a", 0.587, 0.3217, 0.2225], ["H", "2a", 0.8672, 0.3378, 0.5893], ["H", "2a", 0.8958, 0.1983, 0.2548], ["Os", "2a", 0.2275, 0.2203, 0.007], ["C", "2a", 0.0062, 0.1066, 0.5521], ["C", "2a", 0.0227, 0.4394, 0.3563], ["C", "2a", 0.3963, 0.0467, 0.0987], ["C", "2a", 0.4105, 0.3749, 1.0029], ["C", "2a", 0.6813, 0.0496, 0.9265], ["C", "2a", 0.6903, 0.4248, 0.8187], ["C", "2a", 0.6884, 0.1232, 0.4811], ["C", "2a", 0.7065, 0.4015, 0.2716], ["C", "2a", 0.839, 0.1403, 0.9376], ["C", "2a", 0.8433, 0.3238, 0.8841], ["C", "2a", 0.8535, 0.2025, 0.5454], ["C", "2a", 0.875, 0.333, 0.2896], ["O", "2a", 0.4982, 0.0635, 0.6554], ["O", "2a", 0.5242, 0.4701, 0.9998], ["Br", "2a", 0.1995, 0.0412, 0.834], ["Br", "2a", 0.2081, 0.587, 0.6649]], "relaxed_in": "r²SCAN+rVV10", "starting_structure": "a measured one from the Crystallography Open Database"}, "ground_state": {"method": "r²SCAN+rVV10", "program": "dft", "energy_above_hull_meV_per_atom": 210, "band_gap_eV": 2.04, "band_gap_with_spin_orbit_eV": 1.95, "magnetic_order": "none"}, "run_times": {"this_property": ["HSE06 single point with band energies (54 atoms, 18 k-points, bands at 6 k-points): 61 s on 32 vCPUs (Intel Xeon).", "HSE06 single point with band energies (54 atoms, 9 k-points, bands at 1 k-point): 36 s on 16 vCPUs (Intel Xeon).", "HSE06+SOC single point with band energies (54 atoms, 9 k-points, bands at 1 k-point): 4.6 min on 32 vCPUs (Intel Xeon).", "Together these used 3.2 vCPU-hours."]}}